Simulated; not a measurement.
{"material": "amorphous SiO₂/largely crystalline HfO₂ with an oxide layer of 50% Ge and 50% Ho", "family": "dipole layers between amorphous silica and largely crystalline hafnia", "design": {"dopant": "Ho", "codopant": "Ge", "share": 50}, "added_cations_1e14_per_cm2": {"Ge": 3.63, "Ho": 3.63}, "method": "Learned potentials made this structure. NEP89 quenched the two films, and PET-MAD relaxed them, and then, with every mass set to 25 u, melted the middle of the stack at 5000 K, held it at 3200 K for 4.5 ps, cooled it to 1400 K in 9 ps and then to 100 K, and relaxed it. r²SCAN in our DFT code at 500 eV (PAW, Γ point, dipole correction) then relaxed it for up to 12 steps, towards 0.12 eV/Å. Atoms tagged 0 stayed where the potentials put them, and those tagged 2 moved as one body. The undoped stacks' and crystalline oxides' values were calculated beforehand in our DFT code, with the same PAW files. A threshold shift is the vacuum step of a blank, which is the same stack with a layer of HfO₂, less this stack's. The learned potential is poor for open 4f shells, so it melted Y in place of Ho, and only the DFT relaxation tells the two apart. There Ho is trivalent, with its 4f electrons held in the core, so their levels are left out of the gap.", "check_against_measurements": "This method missed its check: for six elements, differences between mean shifts were 0.32 V off, where 0.25 was allowed and predicting no change gives 0.44. That supports a large change's direction, and not its size. The other quantities are unchecked. No measured shift was compared for Ge. No measured shift was compared for Ho.", "limits": "There is no silicon channel, gate metal or fixed charge, and the layer was put at the interface by hand. The potentials have no explicit long-range electrostatics. PET-MAD's energies favour large dipoles more than r²SCAN's do, so it probably exaggerates differences between layers. The slab's free faces can set its gap. The melt's height is fixed by an assumed volume for each oxide, which the added thickness mostly repeats.", "note": "This is one small glass. Its step scatters from glass to glass by 0.6 to 1.2 V, depending on the layer, so only the mean of many is a prediction. A state's shares are as our DFT code divides it among the atoms, and another division would give other shares.", "caution": "Some of these results are doubtful; see the notes after them.", "zero_of_the_shifts": "The blank only adds HfO₂ to HfO₂, which should shift nothing, yet its vacuum step lies 0.26 ± 0.05 V from that of the stack with no layer, for an unknown cause. So the zero of these shifts is unsure by about that much, and those from the blank were mostly more negative than the measured ones. This layer's mean shift is negative from the blank and positive from the stack with no layer, so the calculation doesn't show which way it moves a threshold.", "threshold_shift_of_all_cells_V": {"mean": -0.225, "standard_error": 0.069, "cells": 126, "mean_from_the_stack_with_no_layer": 0.033}, "r2SCAN": {"vacuum_step_hafnia_less_silica_eV": -0.052, "slab_gap_eV": 3.753, "highest_filled_state_shares": {"O": 0.95, "Si": 0.0, "Hf": 0.05, "Ho": 0.0, "Ge": 0.0}, "lowest_empty_state_shares": {"O": 0.62, "Si": 0.24, "Hf": 0.04, "Ho": 0.03, "Ge": 0.08}, "threshold_shift_V": -0.744, "largest_force_left_eV_per_angstrom": 0.069, "dopants": {"Ge": {"effective_coordination_number": 4.2, "oxygen_bond_angstrom": 1.8, "share_of_its_oxygens_on_Si": 0.12, "share_of_its_oxygens_on_Hf": 0.75}, "Ho": {"effective_coordination_number": 4.84, "oxygen_bond_angstrom": 2.239, "share_of_its_oxygens_on_Si": 0.29, "share_of_its_oxygens_on_Hf": 0.53}}, "Si_O_Si_bridges": 44, "oxygens_on_one_Si": 8, "O_O_bonds": 0}, "structure_from_the_learned_potentials": {"cell_angstrom": [10.5, 10.5, 29.0], "elements": "O Si O O Si O O O Si O O O Si Si O O Si O O Si Si Si O O O O O O O Si Si O O Si O Si Si O Si O O O O O O O Si O O Si O Si O Si O Si O O O Si O O O Si O O Si Si O O O O O O Hf O O Hf O Hf O Hf O O Hf O O O O O O Hf O O Hf Hf O O Hf O Hf O O O O O O Hf Hf Hf O Hf O Hf Hf O Hf O O O O Hf O O O Hf Hf O O Hf O O O Hf O O Hf O O O Hf O O O Ho O O O Ge O O O O O O Ge Ho O Ge O Ge O Ho O Ho O", "tags": "1110100111100111100000000110110111001101000010001111101001101001000010112221222212112121221121211111221121111122211211221122122112221211122212211111111111111111111111", "positions_angstrom": [[2.384, 1.184, 12.147], [9.586, 9.232, 11.989], [5.93, 6.136, 9.123], [5.727, 4.44, 7.256], [3.126, 9.231, 9.99], [9.86, 3.636, 5.856], [4.069, 10.345, 7.595], [8.141, 7.374, 10.37], [10.184, 2.414, 13.65], [6.851, 3.768, 9.55], [5.874, 8.656, 13.758], [3.89, 1.062, 5.252], [5.192, 7.603, 6.04], [7.309, 1.889, 12.673], [0.297, 6.267, 10.263], [3.063, 6.058, 9.331], [1.53, 6.726, 9.246], [2.062, 2.992, 5.605], [9.553, 6.292, 6.014], [6.739, 4.906, 8.413], [4.602, 10.347, 6.049], [10.162, 10.208, 6.482], [0.714, 2.523, 7.792], [4.682, 3.587, 5.168], [3.867, 2.398, 7.511], [8.202, 9.485, 12.738], [0.448, 2.961, 12.348], [0.279, 1.008, 5.685], [8.718, 2.016, 8.978], [8.528, 8.63, 9.338], [3.622, 2.554, 5.891], [1.881, 8.37, 9.348], [6.725, 3.377, 12.965], [7.012, 9.812, 13.838], [6.201, 0.14, 6.217], [4.479, 6.776, 8.884], [2.027, 10.213, 12.627], [0.772, 1.75, 10.128], [4.22, 1.172, 8.537], [2.768, 3.568, 11.38], [7.399, 4.626, 5.28], [4.439, 8.884, 5.342], [8.222, 4.952, 7.727], [5.248, 6.187, 5.245], [5.789, 1.468, 8.972], [1.017, 6.368, 7.721], [5.783, 4.693, 5.663], [9.318, 7.638, 8.35], [9.954, 7.649, 12.232], [9.379, 6.566, 11.158], [3.388, 0.349, 9.737], [1.641, 2.434, 11.396], [0.621, 1.434, 14.54], [8.778, 4.847, 6.18], [6.378, 0.76, 13.373], [7.301, 9.563, 6.72], [8.658, 9.953, 5.941], [8.822, 1.671, 13.181], [2.882, 9.178, 11.616], [10.303, 7.266, 7.105], [7.252, 1.618, 11.082], [10.142, 0.188, 8.036], [4.367, 7.405, 7.41], [7.182, 2.171, 9.587], [7.586, 9.566, 8.322], [0.325, 8.695, 6.452], [10.347, 1.604, 8.803], [0.586, 2.57, 6.177], [8.612, 5.35, 11.919], [6.732, 8.081, 6.317], [9.339, 9.577, 10.385], [4.43, 8.156, 9.917], [8.732, 9.484, 21.818], [5.232, 6.762, 22.017], [1.733, 8.236, 23.403], [2.82, 10.066, 17.323], [3.474, 1.84, 23.826], [10.479, 0.399, 22.296], [5.226, 4.232, 21.82], [10.479, 5.648, 22.303], [7.528, 2.886, 16.431], [5.234, 8.235, 23.407], [3.422, 5.247, 20.207], [0.022, 0.083, 17.039], [6.98, 0.398, 22.304], [3.693, 0.283, 20.05], [6.978, 1.837, 23.832], [6.637, 3.042, 19.266], [10.482, 9.531, 23.77], [1.73, 6.761, 22.015], [1.719, 4.646, 17.944], [8.695, 3.865, 19.772], [1.729, 1.512, 22.011], [8.035, 10.255, 17.931], [8.726, 2.984, 23.408], [0.014, 1.382, 18.532], [10.236, 0.085, 20.055], [4.896, 4.921, 15.063], [7.044, 1.605, 17.829], [8.716, 5.107, 18.129], [1.727, 2.983, 23.404], [6.986, 9.531, 23.78], [1.886, 1.78, 19.064], [2.088, 4.441, 15.097], [3.482, 7.092, 23.826], [10.485, 3.034, 16.894], [7.006, 0.272, 20.202], [5.206, 4.408, 19.626], [1.515, 0.047, 15.669], [8.849, 4.346, 16.003], [10.479, 1.837, 23.828], [3.48, 5.648, 22.302], [8.731, 6.762, 22.016], [1.969, 3.77, 19.778], [0.214, 6.252, 18.267], [8.729, 1.514, 22.014], [7.355, 6.704, 18.577], [7.168, 7.346, 16.704], [3.484, 9.534, 23.778], [10.484, 7.089, 23.831], [1.652, 7.572, 18.095], [8.584, 9.474, 19.703], [5.238, 9.482, 21.822], [5.23, 1.51, 22.018], [7.046, 5.402, 20.196], [8.733, 8.235, 23.404], [6.979, 5.647, 22.305], [10.484, 5.527, 20.119], [9.245, 7.786, 18.556], [3.479, 0.398, 22.301], [6.97, 4.28, 23.781], [1.736, 9.483, 21.817], [4.519, 8.213, 18.648], [5.226, 2.986, 23.406], [6.913, 8.209, 19.79], [2.616, 1.956, 16.622], [5.338, 9.699, 19.712], [8.721, 4.234, 21.823], [6.984, 7.088, 23.832], [1.727, 4.232, 21.821], [5.434, 6.384, 16.09], [10.472, 4.28, 23.777], [3.475, 4.283, 23.778], [5.173, 0.688, 18.039], [3.697, 4.466, 13.3], [2.613, 9.858, 14.065], [8.714, 2.114, 18.775], [3.896, 2.988, 19.021], [1.65, 3.485, 16.488], [10.303, 6.013, 16.275], [0.64, 8.7, 15.406], [5.611, 5.604, 17.953], [9.733, 3.755, 14.406], [3.607, 7.391, 16.186], [7.601, 5.476, 14.717], [3.468, 1.252, 18.398], [1.638, 6.765, 15.047], [5.686, 5.798, 12.48], [3.132, 8.347, 17.646], [0.056, 3.056, 19.948], [7.206, 5.082, 13.041], [2.995, 6.505, 13.308], [4.573, 7.69, 12.444], [0.426, 10.0, 12.432], [9.083, 8.895, 16.394], [7.7, 9.943, 15.257]]}, "structure_after_r2SCAN": {"cell_angstrom": [10.5, 10.5, 29.0], "elements": "O Si O O Si O O O Si O O O Si Si O O Si O O Si Si Si O O O O O O O Si Si O O Si O Si Si O Si O O O O O O O Si O O Si O Si O Si O Si O O O Si O O O Si O O Si Si O O O O O O Hf O O Hf O Hf O Hf O O Hf O O O O O O Hf O O Hf Hf O O Hf O Hf O O O O O O Hf Hf Hf O Hf O Hf Hf O Hf O O O O Hf O O O Hf Hf O O Hf O O O Hf O O Hf O O O Hf O O O Ho O O O Ge O O O O O O Ge Ho O Ge O Ge O Ho O Ho O", "tags": "1110100111100111100000000110110111001101000010001111101001101001000010112221222212112121221121211111221121111122211211221122122112221211122212211111111111111111111111", "positions_angstrom": [[2.332, 1.271, 12.116], [9.565, 9.267, 11.985], [5.935, 6.145, 9.106], [5.727, 4.44, 7.256], [3.103, 9.246, 9.978], [9.86, 3.636, 5.856], [4.069, 10.345, 7.595], [8.121, 7.406, 10.358], [10.079, 2.553, 13.625], [6.838, 3.77, 9.542], [5.898, 8.625, 13.827], [3.89, 1.062, 5.252], [5.192, 7.603, 6.04], [7.243, 1.943, 12.677], [0.275, 6.282, 10.262], [3.057, 6.064, 9.326], [1.519, 6.726, 9.254], [2.062, 2.992, 5.605], [9.553, 6.292, 6.014], [6.739, 4.906, 8.413], [4.602, 10.347, 6.049], [10.162, 10.208, 6.482], [0.714, 2.523, 7.792], [4.682, 3.587, 5.168], [3.867, 2.398, 7.511], [8.167, 9.515, 12.712], [0.267, 2.992, 12.242], [0.279, 1.008, 5.685], [8.711, 2.018, 8.94], [8.535, 8.643, 9.334], [3.622, 2.554, 5.891], [1.862, 8.372, 9.346], [6.657, 3.441, 12.935], [6.977, 9.859, 13.814], [6.201, 0.14, 6.217], [4.479, 6.776, 8.884], [2.001, 10.29, 12.596], [0.767, 1.759, 10.112], [4.22, 1.172, 8.537], [2.63, 3.69, 11.42], [7.399, 4.626, 5.28], [4.439, 8.884, 5.342], [8.222, 4.952, 7.727], [5.248, 6.187, 5.245], [5.785, 1.466, 8.983], [1.017, 6.368, 7.721], [5.783, 4.693, 5.663], [9.318, 7.638, 8.35], [9.93, 7.686, 12.215], [9.349, 6.592, 11.161], [3.363, 0.364, 9.717], [1.553, 2.513, 11.398], [0.613, 1.669, 14.496], [8.778, 4.847, 6.18], [6.29, 0.758, 13.259], [7.301, 9.563, 6.72], [8.658, 9.953, 5.941], [8.72, 1.734, 13.281], [2.859, 9.244, 11.597], [10.303, 7.266, 7.105], [7.298, 1.67, 11.083], [10.142, 0.188, 8.036], [4.367, 7.405, 7.41], [7.188, 2.18, 9.584], [7.586, 9.566, 8.322], [0.325, 8.695, 6.452], [10.347, 1.604, 8.803], [0.586, 2.57, 6.177], [8.541, 5.397, 11.902], [6.732, 8.081, 6.317], [9.339, 9.598, 10.373], [4.409, 8.172, 9.91], [8.717, 9.86, 21.712], [5.218, 7.137, 21.911], [1.719, 8.611, 23.297], [2.87, 10.288, 17.156], [3.46, 2.215, 23.72], [10.465, 0.774, 22.19], [5.211, 4.607, 21.714], [10.465, 6.023, 22.198], [7.512, 3.205, 16.414], [5.22, 8.61, 23.301], [3.415, 5.599, 20.088], [0.074, 0.345, 16.997], [6.966, 0.773, 22.198], [3.681, 0.642, 19.957], [6.964, 2.212, 23.726], [6.627, 3.397, 19.224], [10.468, 9.906, 23.664], [1.716, 7.136, 21.909], [1.691, 4.915, 17.846], [8.679, 4.198, 19.694], [1.715, 1.887, 21.905], [8.095, 10.613, 17.844], [8.712, 3.359, 23.302], [-0.009, 1.696, 18.453], [10.226, 0.422, 19.974], [4.829, 5.116, 14.955], [7.029, 1.931, 17.822], [8.747, 5.422, 18.043], [1.712, 3.358, 23.298], [6.971, 9.906, 23.674], [1.869, 2.111, 18.961], [2.012, 4.699, 15.016], [3.468, 7.467, 23.72], [10.451, 3.308, 16.793], [6.986, 0.61, 20.078], [5.199, 4.793, 19.493], [1.518, 0.267, 15.613], [8.857, 4.606, 15.931], [10.464, 2.212, 23.722], [3.466, 6.023, 22.196], [8.717, 7.137, 21.91], [1.959, 4.099, 19.7], [0.206, 6.55, 18.14], [8.715, 1.89, 21.908], [7.372, 7.026, 18.444], [7.302, 7.616, 16.562], [3.47, 9.909, 23.672], [10.469, 7.464, 23.725], [1.729, 7.721, 17.594], [8.579, 9.8, 19.612], [5.223, 9.857, 21.716], [5.216, 1.886, 21.912], [7.03, 5.772, 20.083], [8.719, 8.61, 23.298], [6.965, 6.022, 22.199], [10.515, 5.892, 20.01], [9.292, 8.118, 18.466], [3.465, 0.773, 22.195], [6.956, 4.655, 23.675], [1.722, 9.858, 21.711], [4.44, 8.481, 18.669], [5.212, 3.361, 23.3], [6.906, 8.555, 19.627], [2.639, 2.25, 16.551], [5.31, 10.011, 19.627], [8.706, 4.609, 21.717], [6.97, 7.463, 23.726], [1.712, 4.608, 21.715], [5.613, 6.598, 15.818], [10.458, 4.655, 23.671], [3.461, 4.658, 23.672], [5.161, 0.997, 17.954], [3.516, 4.672, 13.316], [2.618, 9.983, 14.028], [8.705, 2.445, 18.735], [3.899, 3.334, 18.93], [1.631, 3.744, 16.422], [10.29, 6.256, 16.157], [0.568, 8.971, 15.296], [5.679, 5.922, 17.768], [9.607, 3.934, 14.295], [3.82, 7.682, 16.007], [7.455, 5.685, 14.639], [3.48, 1.614, 18.336], [1.68, 7.074, 15.126], [5.605, 5.905, 12.38], [3.251, 8.589, 17.447], [0.048, 3.399, 19.853], [7.094, 5.156, 12.977], [2.93, 6.718, 13.286], [4.537, 7.798, 12.455], [0.401, 10.053, 12.417], [9.098, 9.205, 16.346], [7.66, 10.144, 15.202]]}, "notes_on_the_results": {"known_limit": "Where our DFT code holds a lanthanide's 4f shell in the core, it uses pslibrary's PAW files with an added f projector. That projector was set by agreement with VASP, so a repeat in VASP isn't wholly independent. "}, "run_times": ["melt and quench of 2 cells with the learned potential PET-MAD, 64 runs (166 atoms): 2,345 to 5,804 s each on 4 vCPUs (AMD EPYC, Intel Xeon).", "r²SCAN relaxation in our DFT code, 127 runs (166 atoms): 104 to 1,293 s each on 16 vCPUs (AMD EPYC, Intel Xeon).", "HSE06 single point in our DFT code, 4 runs (166 atoms): 643 to 992 s each on 16 vCPUs (AMD EPYC)."]}